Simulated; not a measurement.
{"material": "amorphous SiO₂/largely crystalline HfO₂ with an oxide layer of 75% Gd and 25% Be", "family": "dipole layers between amorphous silica and largely crystalline hafnia", "design": {"dopant": "Be", "codopant": "Gd", "share": 75}, "added_cations_1e14_per_cm2": {"Be": 1.81, "Gd": 5.44}, "method": "Learned potentials made this structure. NEP89 quenched the two films, and PET-MAD relaxed them, and then, with every mass set to 25 u, melted the middle of the stack at 5000 K, held it at 3200 K for 4.5 ps, cooled it to 1400 K in 9 ps and then to 100 K, and relaxed it. r²SCAN in VASP at 420 eV (PAW, Γ point, dipole correction) then relaxed it for up to 12 steps, towards 0.12 eV/Å. Atoms tagged 0 stayed where the potentials put them, and those tagged 2 moved as one body. A threshold shift is the vacuum step of a blank, which is the same stack with a layer of HfO₂, less this stack's. The learned potential is poor for open 4f shells, so it melted Y in place of Gd, and only the DFT relaxation tells the two apart. There Gd is trivalent, with its 4f electrons held in the core, so their levels are left out of the gap. Our DFT code has no PAW file of Eu, Gd or Yb with 4f in the core, so VASP calculated these cells. The undoped ones are our DFT code's.", "check_against_measurements": "This method missed its check: for six elements, differences between mean shifts were 0.32 V off, where 0.25 was allowed and predicting no change gives 0.44. That supports a large change's direction, and not its size. The other quantities are unchecked. No measured shift was compared for Be. Measured with Gd alone, in other stacks: about −0.35 V from a cap of unknown dose, though +0.11 V without the gate's silicon overlayer (Caraveo-Frescas et al., Applied Physics Letters, 2012).", "limits": "There is no silicon channel, gate metal or fixed charge, and the layer was put at the interface by hand. The potentials have no explicit long-range electrostatics. PET-MAD's energies favour large dipoles more than r²SCAN's do, so it probably exaggerates differences between layers. The slab's free faces can set its gap. The melt's height is fixed by an assumed volume for each oxide, which the added thickness mostly repeats.", "note": "This is one small glass. Its step scatters from glass to glass by 0.6 to 1.2 V, depending on the layer, so only the mean of many is a prediction. A state's shares are of its weight inside VASP's PAW spheres, and another division would give other shares.", "zero_of_the_shifts": "The blank only adds HfO₂ to HfO₂, which should shift nothing, yet its vacuum step lies 0.26 ± 0.05 V from that of the stack with no layer, for an unknown cause. So the zero of these shifts is unsure by about that much, and those from the blank were mostly more negative than the measured ones.", "threshold_shift_of_all_cells_V": {"mean": -0.339, "standard_error": 0.062, "cells": 125, "mean_from_the_stack_with_no_layer": -0.072}, "r2SCAN": {"vacuum_step_hafnia_less_silica_eV": -2.078, "slab_gap_eV": 3.892, "highest_filled_state_shares": {"O": 0.92, "Si": 0.0, "Hf": 0.05, "Gd": 0.03, "Be": 0.0}, "lowest_empty_state_shares": {"O": 0.15, "Si": 0.0, "Hf": 0.85, "Gd": 0.0, "Be": 0.0}, "threshold_shift_V": 0.172, "largest_force_left_eV_per_angstrom": 0.335, "dopants": {"Be": {"effective_coordination_number": 2.96, "oxygen_bond_angstrom": 1.527, "share_of_its_oxygens_on_Si": 0.8, "share_of_its_oxygens_on_Hf": 0.0}, "Gd": {"effective_coordination_number": 5.02, "oxygen_bond_angstrom": 2.285, "share_of_its_oxygens_on_Si": 0.6, "share_of_its_oxygens_on_Hf": 0.36}}, "Si_O_Si_bridges": 41, "oxygens_on_one_Si": 14, "O_O_bonds": 0}, "structure_from_the_learned_potentials": {"cell_angstrom": [10.5, 10.5, 29.0], "elements": "O O O O O Si O Si O O O O Si O Si O Si O Si O O O O Si O Si Si Si O Si O O O Si O Si Si O Si Si O O Si O O Si O Si O O O O O O O Si Si O O O O Si O O O O O O Si O O Si O Hf O O O O Hf Hf O O Hf O O Hf O O Hf O Hf O O O O O Hf O Hf O O O O O O O Hf O O O Hf Hf Hf O O Hf O Hf Hf O O O Hf Hf Hf O O O O O O Hf Hf Hf O O Hf O O O O O O Hf O O O O Gd O Gd O O O Be O O Gd Gd Gd O Be Gd", "tags": "0001011101010110011000000001011011100000001011011100110001011111101111011222212112112211212122221211222212212112211212122211112221121112111112121111111111111111111", "positions_angstrom": [[1.98, 3.914, 7.961], [7.871, 2.614, 8.078], [5.545, 5.747, 6.582], [5.549, 8.367, 10.538], [4.013, 0.08, 6.002], [4.104, 9.338, 14.643], [2.928, 5.587, 9.978], [0.8, 7.638, 13.076], [9.98, 6.447, 5.201], [9.018, 0.758, 16.143], [4.756, 4.007, 8.35], [7.113, 1.088, 11.721], [0.583, 4.335, 8.69], [7.254, 9.914, 9.517], [3.182, 8.932, 11.932], [0.914, 9.46, 8.94], [7.845, 2.907, 6.463], [10.002, 8.321, 13.717], [2.039, 0.004, 9.579], [8.814, 4.104, 5.942], [8.344, 1.584, 5.628], [6.611, 7.559, 8.26], [1.002, 4.284, 5.547], [5.262, 9.753, 6.618], [1.362, 9.98, 6.426], [8.335, 0.04, 6.15], [10.143, 5.045, 6.041], [0.649, 5.619, 15.492], [5.351, 8.254, 5.995], [5.344, 7.039, 11.443], [8.922, 10.045, 19.886], [2.798, 0.661, 8.254], [1.914, 4.284, 12.057], [8.042, 0.031, 10.793], [1.278, 6.556, 14.227], [9.176, 7.733, 5.839], [5.084, 4.227, 6.781], [10.095, 8.07, 7.136], [2.203, 3.553, 6.372], [0.196, 9.522, 7.491], [6.27, 3.27, 6.213], [4.989, 9.603, 8.205], [3.486, 3.812, 12.439], [9.394, 0.018, 7.405], [9.088, 1.056, 10.075], [4.35, 4.708, 9.814], [2.123, 1.965, 6.067], [1.65, 5.522, 11.001], [8.725, 9.47, 11.727], [5.422, 5.78, 10.41], [6.756, 10.362, 6.49], [8.835, 9.25, 5.221], [3.072, 9.554, 10.461], [4.105, 9.82, 12.991], [10.26, 2.956, 8.863], [2.582, 0.539, 6.655], [6.294, 7.138, 6.712], [1.473, 1.074, 10.614], [7.734, 7.048, 6.031], [3.799, 7.405, 12.015], [8.027, 3.348, 10.511], [7.68, 2.708, 11.977], [6.363, 7.034, 12.657], [0.971, 6.789, 11.703], [9.095, 2.69, 12.788], [10.331, 5.324, 7.643], [4.181, 3.57, 10.959], [0.437, 5.009, 10.108], [8.81, 2.489, 9.37], [3.26, 2.331, 13.043], [3.7, 4.014, 5.964], [6.107, 8.853, 9.129], [5.851, 4.37, 18.632], [1.928, 7.337, 22.272], [5.425, 0.654, 23.799], [0.177, 0.968, 21.973], [5.424, 3.461, 23.737], [3.508, 5.339, 19.055], [8.928, 2.087, 22.267], [6.362, 3.564, 16.541], [7.547, 9.813, 17.816], [1.925, 0.654, 23.794], [3.808, 3.423, 19.577], [0.34, 1.102, 14.115], [5.429, 8.714, 23.745], [5.428, 7.338, 22.276], [8.05, 4.192, 16.159], [2.255, 10.199, 19.447], [3.678, 10.003, 23.371], [1.957, 7.655, 20.139], [0.179, 10.005, 23.369], [0.17, 10.307, 18.018], [3.677, 0.969, 21.979], [8.928, 5.902, 23.797], [5.423, 5.901, 23.799], [7.181, 8.746, 21.794], [1.858, 1.235, 18.097], [0.177, 6.221, 21.977], [8.925, 0.835, 18.246], [5.516, 9.927, 19.595], [1.926, 5.901, 23.792], [3.677, 6.221, 21.977], [1.924, 3.462, 23.732], [7.177, 6.222, 21.984], [7.28, 2.21, 17.961], [3.671, 3.491, 21.782], [0.175, 4.75, 23.361], [0.066, 2.373, 18.048], [0.177, 8.742, 21.791], [8.926, 2.198, 20.115], [10.498, 3.554, 19.648], [3.673, 4.751, 23.363], [5.426, 2.087, 22.27], [2.744, 8.682, 15.152], [3.523, 2.406, 17.98], [7.178, 10.004, 23.375], [9.89, 6.21, 16.309], [1.926, 2.086, 22.263], [7.218, 8.808, 19.554], [1.93, 8.712, 23.741], [8.926, 3.463, 23.736], [0.172, 3.492, 21.778], [2.02, 6.56, 18.351], [5.309, 6.302, 18.245], [0.234, 9.027, 19.641], [2.096, 0.666, 16.328], [7.175, 3.495, 21.784], [7.177, 0.972, 21.985], [8.929, 8.714, 23.749], [5.181, 5.42, 16.383], [5.171, 8.075, 14.76], [7.175, 4.752, 23.368], [7.182, 3.264, 19.672], [3.849, 8.973, 19.713], [3.784, 7.736, 18.017], [8.932, 0.655, 23.796], [9.191, 6.341, 18.213], [1.89, 2.644, 20.058], [5.419, 2.375, 20.224], [2.026, 5.813, 16.435], [0.561, 5.273, 18.875], [3.686, 8.745, 21.789], [8.66, 4.658, 19.269], [8.928, 7.34, 22.277], [7.221, 7.095, 18.137], [6.424, 3.244, 12.776], [4.844, 0.132, 15.22], [7.48, 9.107, 14.106], [9.328, 2.694, 15.021], [1.753, 8.912, 12.708], [3.692, 6.361, 14.941], [6.501, 2.056, 15.235], [0.432, 4.135, 14.962], [5.45, 7.398, 20.107], [6.432, 8.014, 13.81], [0.308, 7.736, 18.11], [4.049, 4.891, 13.453], [0.611, 10.026, 15.465], [5.271, 1.504, 13.393], [0.895, 2.085, 12.375], [9.054, 7.517, 20.015], [8.705, 8.967, 13.141], [6.981, 10.387, 15.831]]}, "structure_after_r2SCAN": {"cell_angstrom": [10.5, 10.5, 29.0], "elements": "O O O O O Si O Si O O O O Si O Si O Si O Si O O O O Si O Si Si Si O Si O O O Si O Si Si O Si Si O O Si O O Si O Si O O O O O O O Si Si O O O O Si O O O O O O Si O O Si O Hf O O O O Hf Hf O O Hf O O Hf O O Hf O Hf O O O O O Hf O Hf O O O O O O O Hf O O O Hf Hf Hf O O Hf O Hf Hf O O O Hf Hf Hf O O O O O O Hf Hf Hf O O Hf O O O O O O Hf O O O O Gd O Gd O O O Be O O Gd Gd Gd O Be Gd", "tags": "0001011101010110011000000001011011100000001011011100110001011111101111011222212112112211212122221211222212212112211212122211112221121112111112121111111111111111111", "positions_angstrom": [[1.98, 3.914, 7.961], [7.871, 2.614, 8.078], [5.545, 5.747, 6.582], [5.606, 8.388, 10.543], [4.013, 0.08, 6.002], [4.422, 9.147, 14.69], [3.094, 5.559, 9.904], [0.978, 7.394, 13.012], [9.98, 6.447, 5.201], [9.477, 0.108, 16.042], [4.756, 4.007, 8.35], [7.296, 0.969, 11.723], [0.583, 4.335, 8.69], [7.299, 9.9, 9.472], [3.3, 8.819, 11.989], [0.914, 9.46, 8.94], [7.845, 2.907, 6.463], [10.121, 8.025, 13.552], [2.066, -0.025, 9.598], [8.814, 4.104, 5.942], [8.344, 1.584, 5.628], [6.611, 7.559, 8.26], [1.002, 4.284, 5.547], [5.262, 9.753, 6.618], [1.362, 9.98, 6.426], [8.335, 0.04, 6.15], [10.143, 5.045, 6.041], [1.043, 5.126, 15.201], [5.351, 8.254, 5.995], [5.482, 7.015, 11.398], [9.459, 9.145, 19.743], [2.798, 0.661, 8.254], [2.22, 4.269, 12.032], [8.182, -0.05, 10.71], [1.48, 6.282, 14.095], [9.176, 7.733, 5.839], [5.084, 4.227, 6.781], [10.095, 8.07, 7.136], [2.203, 3.553, 6.372], [0.196, 9.522, 7.491], [6.27, 3.27, 6.213], [4.989, 9.603, 8.205], [3.786, 3.75, 12.417], [9.394, 0.018, 7.405], [9.162, 1.006, 9.977], [4.505, 4.7, 9.798], [2.123, 1.965, 6.067], [1.867, 5.44, 10.948], [8.95, 9.365, 11.549], [5.58, 5.784, 10.347], [6.756, 10.362, 6.49], [8.835, 9.25, 5.221], [3.043, 9.486, 10.55], [4.292, 9.652, 13.047], [10.26, 2.956, 8.863], [2.582, 0.539, 6.655], [6.294, 7.138, 6.712], [1.563, 1.079, 10.628], [7.734, 7.048, 6.031], [3.941, 7.306, 11.989], [8.137, 3.28, 10.576], [7.86, 2.588, 12.029], [6.553, 6.994, 12.568], [1.203, 6.761, 11.565], [9.27, 2.501, 12.835], [10.331, 5.324, 7.643], [4.429, 3.542, 10.923], [0.594, 4.912, 10.149], [8.834, 2.458, 9.354], [3.571, 2.27, 13.03], [3.7, 4.014, 5.964], [6.129, 8.865, 9.112], [6.313, 3.536, 18.575], [2.457, 6.427, 22.092], [5.954, -0.256, 23.62], [0.706, 0.058, 21.794], [5.953, 2.551, 23.558], [3.941, 4.424, 18.846], [9.457, 1.177, 22.088], [6.865, 3.018, 16.533], [8.107, 8.975, 17.667], [2.454, -0.256, 23.615], [4.338, 2.53, 19.431], [0.567, 0.834, 14.009], [5.958, 7.804, 23.566], [5.957, 6.428, 22.097], [8.592, 3.758, 16.653], [2.771, 9.294, 19.253], [4.207, 9.093, 23.192], [2.473, 6.738, 19.959], [0.708, 9.095, 23.19], [0.694, 9.453, 17.864], [4.206, 0.059, 21.8], [9.457, 4.992, 23.618], [5.952, 4.991, 23.62], [7.71, 7.836, 21.615], [2.344, 0.422, 17.971], [0.706, 5.311, 21.798], [9.468, -0.028, 18.12], [6.014, 8.973, 19.359], [2.455, 4.991, 23.613], [4.206, 5.311, 21.798], [2.453, 2.552, 23.553], [7.706, 5.312, 21.805], [7.75, 1.346, 17.799], [4.2, 2.581, 21.603], [0.704, 3.84, 23.182], [0.547, 1.52, 17.932], [0.706, 7.832, 21.612], [9.435, 1.291, 19.951], [10.983, 2.705, 19.503], [4.202, 3.841, 23.184], [5.955, 1.177, 22.091], [3.18, 8.295, 15.214], [4.081, 1.466, 17.884], [7.708, 9.094, 23.196], [10.275, 5.57, 16.075], [2.455, 1.176, 22.084], [7.779, 7.928, 19.366], [2.459, 7.802, 23.561], [9.455, 2.553, 23.556], [0.701, 2.582, 21.599], [2.44, 5.658, 18.171], [5.754, 5.473, 18.205], [0.727, 8.113, 19.461], [2.442, 0.218, 16.129], [7.704, 2.585, 21.605], [7.706, 0.062, 21.806], [9.458, 7.804, 23.57], [5.709, 4.737, 16.287], [5.628, 7.986, 14.818], [7.704, 3.842, 23.189], [7.706, 2.367, 19.516], [4.327, 8.076, 19.544], [4.247, 6.84, 17.819], [9.461, -0.255, 23.617], [9.576, 5.368, 17.959], [2.4, 1.763, 19.888], [5.954, 1.481, 20.067], [2.428, 5.239, 16.157], [1.022, 4.315, 18.519], [4.215, 7.835, 21.61], [9.179, 3.785, 19.287], [9.457, 6.43, 22.098], [7.671, 6.243, 18.022], [6.592, 3.104, 12.832], [5.137, -0.02, 15.247], [7.756, 9.059, 13.918], [9.657, 2.196, 15.044], [1.935, 8.726, 12.898], [4.223, 6.12, 15.042], [7.19, 1.702, 15.108], [0.845, 3.663, 14.58], [5.906, 6.494, 19.984], [6.733, 7.954, 13.697], [0.743, 6.802, 17.998], [4.385, 4.845, 13.391], [0.949, 9.596, 15.19], [5.541, 1.276, 13.37], [1.101, 2.125, 12.433], [9.525, 6.6, 19.847], [8.938, 8.827, 12.943], [7.277, 9.966, 15.877]]}, "run_times": ["melt and quench of 2 cells with the learned potential PET-MAD, 64 runs (163 atoms): 2,070 to 7,181 s each on 4 vCPUs (AMD EPYC, Intel Xeon).", "r²SCAN relaxation in VASP, 127 runs (163 atoms): 736 to 7,932 s each on 16 vCPUs (AMD EPYC, Intel Xeon).", "HSE06 single point in VASP, 4 runs (163 atoms): 1,262 to 3,246 s each on 16 vCPUs (AMD EPYC)."]}